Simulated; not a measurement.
{"formula": "EuS", "space_group": "Fm-3m", "property": "the elastic constants, and the bulk, shear and Young's moduli", "method": {"name": "small strains, starting from the crystal as relaxed in PBE+D3", "program": "our DFT code", "run_in": "PBE+D3", "as_run": ["Our DFT code strained the relaxed crystal, in PBE+D3."], "in_general": "The cell is strained slightly along each independent direction, its atoms are relaxed, and the elastic constants are read from the stresses, in the ground state's own method and magnetic order. The moduli are Hill's means for a dense polycrystal at 0 K. They say how a perfect crystal gives at first, and nothing of when it yields or breaks. Our DFT code, VASP or ABINIT gives the forces and stresses, and our own scripts fit the constants to them. Outside our DFT code they also relax the atoms, and they correct VASP's stress for its cutoff.", "caveats": ["The ground state's runs didn't search the filling of the open d or f shell, so a state of lower energy, perhaps with a gap, may have been missed."]}, "notes": ["Our DFT code strained the relaxed crystal, in PBE+D3."], "structure": {"cell": {"a": 5.763}, "sites": [["Eu", "4a", 0, 0, 0], ["S", "4b", 0.5, 0.5, 0.5]], "relaxed_in": "PBE+D3", "starting_structure": "a measured one from the Crystallography Open Database"}, "values": {"bulk_modulus_in_GPa": 57, "shear_modulus_in_GPa": 43, "Young's_modulus_in_GPa": 103}, "notes_on_the_results": {"notes": ["Elastic constants in GPa (atoms relaxed under strains of about 2%): C₁₁ = 158, C₁₂ = 6.8, C₄₄ = 28.6.", "A polycrystal, by Hill's mean: bulk modulus 57.3 GPa, shear modulus 42.8 GPa, Young's modulus 103 GPa, Poisson's ratio 0.20."]}, "run_times": {"this_calculation": ["Our DFT code, PBE+D3 relaxation in a fixed cell for the elastic constants, 2 runs (2 atoms, 20×20×20 k-mesh, spin-polarised, 1 step): 34 to 76 s each on 16 vCPUs (Intel Xeon).", "Our DFT code, PBE+D3 relaxation in a fixed cell for the elastic constants (2 atoms, 20×20×20 k-mesh, spin-polarised, 1 step): 10 s on 4 vCPUs (Intel Xeon).", "Together these used 30 vCPU-minutes."]}}